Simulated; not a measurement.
{"step": "CH2CHCH* + O* → CH2CHC* + OH*", "face": "Pt(111)", "about": "Part of a network of reactions for the thermal atomic layer deposition of Pt on itself. The slab was cut from the crystal at rev-vdW-DF2's lattice (a = 3.954 Å), and is 6.8 Å thick, with its lowest 50% of atoms held. In rev-vdW-DF2's tests of this slab with Cl, CO and an adatom, a finer k-mesh than the energies' moved an energy of adsorption by up to 0.02 eV (1.5%), a wider cell (where the site was the same) by 0.03 eV (1.7%), and more held layers by 0.04 eV (2.7%), where the percentages are of those energies' mean size.", "method": "Plane-wave PAW DFT in our DFT code. rev-vdW-DF2 made the structures and vibrations, from starts that learned potentials proposed, and r²SCAN+rVV10, optB88-vdW and RPBE are single points on those structures. optB88-vdW is close kin to rev-vdW-DF2, so their agreement shows little, and RPBE has no dispersion, so it binds large fragments too weakly. A star marks what is adsorbed. Each fragment is alone in its cell on a clean face, where a film that grows is crowded and rough. Energies are electronic, with no zero-point energy unless they say so. The slab is Pt76, with its lowest 38 atoms held, in a cell of 1.29 nm² by 22.5 Å, with a dipole correction. Its k-mesh is 2×2 shifted for structures and 3×3 shifted for energies, which are extrapolated from a Gaussian smearing of 0.2 eV. Each energy had a search for lower electronic states. rev-vdW-DF2's also tested for a magnet, and the other methods have spin only where it found one. Wavenumbers are with the slab held still, so by the reduced mass the stretch of a bond to one of its atoms is too low, by up to about half where that atom is much the lighter. Reactants and products are each at their lowest found, and apart, from runs that aren't among those timed here. Atoms count as bonded within 1.22 times the sum of their covalent radii plus 0.1 Å, and hollows of different stacking aren't told apart.", "search": "The learned potential PET-MAD began 18 scans and 40 guesses with the bonds half made, and refined the lowest, which it also tried at 24 other places. Another learned potential climbed from 32 copies of the lowest tops. DFT tried 2 of the lowest paths, and a lower one may exist. Moves between sites and conformers are taken to be faster than the step. One calculator jumped between all these structures, which is the likely cause of any warning on its trajectory's energy.", "known_errors": ["Against 15 barriers of small molecules on Ru, Rh, Ir and NiAl, derived from measurements (three are those of functionals that match molecular beams, one of them RPBE), the mean absolute error was 0.41 eV (46% of the mean size) in rev-vdW-DF2, 0.50 (55%) in r²SCAN+rVV10, 0.35 (39%) in optB88-vdW and 0.16 (18%) in RPBE. On average rev-vdW-DF2 put the 7 from the gas 0.56 eV (77%) too low, the 5 splittings on the surface 0.29 eV (31%) too low and the 3 recombinations 0.28 eV (22%) too high. In rev-vdW-DF2, 29 differences between them of over 0.2 eV (0.87 on average) were 58% off, and 86% had the right sign. So rev-vdW-DF2 missed our pass mark (0.2 eV and 25%, with differences under 50% off and 85% right in sign). RPBE met it. Trends between faces are barely tested. No measured case had a halogen, a precursor or a large ligand, or was on Mo or a silicide.", "A random 162 steps were searched again on PET-MAD alone, about three times as hard and from another seed. In rev-vdW-DF2 its top was over 0.1 eV lower (about 14% of a typical barrier) in 24, and that much higher in 11. Only 10 of the lower ones were converged saddles that lead to the products, and those were at most 0.5 eV lower.", "As a test of the program alone, VASP made r²SCAN+rVV10 single points on the same structures for 1099 steps of smaller fragments without spin. Its barriers differed from our DFT code's by a mean 0.004 eV (0.6% of their mean size), and by at most 0.03."], "outcome": "The top is a saddle that was converged on DFT's forces, with a negative curvature along its mode. DFT relaxations from its two sides gave the structures before and after it. Those could stop at 0.05 eV/Å, so either may be a shelf and no true minimum.", "top_above_the_reactants_eV": {"rev-vdW-DF2": 1.35, "r²SCAN+rVV10": 1.44, "optB88-vdW": 1.43, "RPBE": 1.4, "range": "0.09 eV, 6% of their mean size (0.09 eV without RPBE)"}, "reaction_energy_eV": {"rev-vdW-DF2": -0.08, "r²SCAN+rVV10": -0.13, "optB88-vdW": -0.04, "RPBE": -0.14, "range": "0.10 eV, of values near zero (0.09 eV without RPBE)", "signs": "agree"}, "rates": {"about": "By transition-state theory, at kT/h over the highest in free energy of the top and the two sides, with no tunnelling, diffusion or count of equivalent paths. Where two fragments meet, a constant is per site, and is to be multiplied by both coverages. The adsorbate's atoms vibrate harmonically on a rigid slab, with imaginary modes and those under 50 cm⁻¹ raised to that, which understates the entropy of what is loosely bound.", "°C": [200, 300, 400], "forward": {"rev-vdW-DF2_zero_point_change_to_the_top_eV": -0.15, "rev-vdW-DF2_prefactor_over_the_top_at_300_°C_per_s": "1.6e+13", "log10_rate_constant_per_s": {"rev-vdW-DF2": [0.3, 2.6, 4.3], "r²SCAN+rVV10": [-0.6, 1.9, 3.6], "optB88-vdW": [-0.5, 1.9, 3.7], "RPBE": [-0.1, 2.3, 4.0], "range": [0.9, 0.7, 0.7], "range_without_RPBE": [0.9, 0.7, 0.7]}}, "backward": {"rev-vdW-DF2_zero_point_change_to_the_top_eV": -0.16, "rev-vdW-DF2_prefactor_over_the_top_at_300_°C_per_s": "7.1e+12", "log10_rate_constant_per_s": {"rev-vdW-DF2": [-0.8, 1.6, 3.3], "r²SCAN+rVV10": [-2.2, 0.5, 2.3], "optB88-vdW": [-1.2, 1.3, 3.0], "RPBE": [-1.9, 0.7, 2.6], "range": [1.4, 1.1, 1.0], "range_without_RPBE": [1.4, 1.1, 1.0]}}}, "in_rev-vdW-DF2": {"apart": {"CH2CHCH*": "C to 2 Pt; C to 1 Pt (×2)", "O*": "O to 3 Pt", "CH2CHC*": "C to 3 Pt; C to 1 Pt (×2)", "OH*": "O to 2 Pt"}, "along_the_path": {"before": {"eV_against_the_top_on_the_structures_mesh": -1.22, "parting_C1–H2_Å": 1.1, "forming_H2–O8_Å": 2.48, "bonded": "C to 2 Pt; C to 1 Pt (×2); O to 3 Pt"}, "top": {"eV_against_the_top_on_the_structures_mesh": 0.0, "parting_C1–H2_Å": 1.36, "forming_H2–O8_Å": 1.29, "bonded": "C to 3 Pt; C to 1 Pt (×2); O to 2 Pt"}, "after": {"eV_against_the_top_on_the_structures_mesh": -1.13, "parting_C1–H2_Å": 2.52, "forming_H2–O8_Å": 0.98, "bonded": "C to 3 Pt; C to 1 Pt (×2); O to 2 Pt"}}, "at_the_top": {"bonds_to_the_slab_Å": {"C1–Pt(s)": [1.99, 2.19, 2.38], "C3–Pt(s)": [2.15], "C5–Pt(s)": [2.11], "O8–Pt(s)": [2.03, 2.19]}, "own_bonds_Å": {"C1–H2": 1.36, "C1–C3": 1.44, "C3–H4": 1.1, "C3–C5": 1.5, "C5–H6": 1.1, "C5–H7": 1.1}, "bader_charge_e": -0.63, "bader_charges_e": {"C1": -0.34, "H2": 0.39, "C3": -0.04, "H4": 0.07, "C5": -0.05, "H6": 0.06, "H7": 0.05, "O8": -0.78}, "work_function_eV": {"clean": 5.95, "with_it": 5.44}, "d_band_centre_of_the_bonded_atoms_when_clean_eV": -2.18, "largest_move_of_a_slab_atom_Å": 0.19, "wavenumbers_cm-1": "1581i 178 195 251 279 381 425 436 462 524 591 713 835 938 997 1021 1058 1120 1267 1371 1385 2954 2999 3037", "structure_Å": "C1 0.00 0.00 1.36; H2 1.13 -0.59 1.84; C3 -1.00 0.83 2.00; H4 -0.68 1.60 2.72; C5 -2.37 0.26 2.14; H6 -2.39 -0.76 2.55; H7 -3.05 0.93 2.68; O8 2.30 -0.96 1.43; Pt(s) -0.61 -1.32 0.00; Pt(s) -0.97 1.73 0.05; Pt(s) 1.65 0.64 0.09; Pt(s) -3.11 -0.03 0.18; Pt(s) 1.97 -2.41 0.04"}}, "run_times": ["a search for a fragment's poses with the learned potential PET-MAD (83 atoms): 351 s on 16 vCPUs (AMD EPYC).", "a search for a step's saddles with the learned potential PET-MAD (84 atoms): 697 s on 16 vCPUs (AMD EPYC).", "rev-vdW-DF2 search for a saddle and its ends in our DFT code, with the learned potential PET-MAD choosing the steps (84 atoms): 832 s on 16 vCPUs (AMD EPYC).", "rev-vdW-DF2 relaxation of a slab in our DFT code (76 atoms): 85 s on 16 vCPUs (Intel Xeon).", "rev-vdW-DF2 single point on a slab in our DFT code, with a search for lower electronic states, 3 runs (76 to 84 atoms): 46 to 850 s each on 16 vCPUs (AMD EPYC, Intel Xeon).", "r²SCAN+rVV10 single point on a slab in our DFT code, with a search for lower electronic states, 2 runs (76 to 84 atoms): 208 to 247 s each on 16 vCPUs (AMD EPYC).", "optB88-vdW single point on a slab in our DFT code, with a search for lower electronic states, 2 runs (76 to 84 atoms): 71 to 112 s each on 16 vCPUs (AMD EPYC).", "RPBE single point on a slab in our DFT code, with a search for lower electronic states, 2 runs (76 to 84 atoms): 69 to 78 s each on 16 vCPUs (AMD EPYC).", "searches for saddles and their ends with a learned potential, and not DFT (84 atoms): 14 s on one shared H100.", "rev-vdW-DF2 force constants of an adsorbate by finite differences in our DFT code, 2 runs (84 atoms): 502 to 638 s each on 16 vCPUs (AMD EPYC, Intel Xeon)."]}